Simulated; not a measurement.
{"formula": "Cu2ZnGeSe2S2", "space_group": "Pmn2_1", "property": "point defect", "of": {"defect": "Se vacancy"}, "method": {"name": "r²SCAN supercell at one k-point, searched from several starting structures in PBEsol, corrected for its size, and set against HSE06's band edges", "program": "VASP 6.6.1, with our DFT code for the band edges and the permittivity, and pydefect 0.10.1 for the correction", "known_error": "Seven anion vacancies' levels were 0.6 eV from measured ones on average; formation energies were 0.5 eV off for Schottky and Frenkel pairs, nearly all in halides, and a like calculation of neutral oxygen vacancies was 0.8 eV off."}, "notes": ["Charges from +2 to 0 were calculated, in a supercell of 64 atoms whose images lie 12.0 Å apart. There, at one mean-value k-point, away from Γ, VASP relaxed six defect structures with PBEsol, and then, with r²SCAN, the best at each charge that the defect held. A relaxation stops, often at its first step in the second functional, once it is predicted to gain under 4 meV more in the first or 8 meV in the second, and that gain is counted. One that runs out of steps may have up to 50 meV left. The size correction (after Kumagai and Oba) uses a static permittivity of 10.4 to 11.2 by axis.", "The remaining notes are on the crystal's structure and ground state.", "r²SCAN puts Cu's and Ag's filled d levels too high, so such a compound's gap is typically 0.6 to 1.1 eV too narrow, and can close."], "caution": "Some of these results are doubtful; see the notes after them.", "structure": {"cell": {"a": 7.672, "b": 6.646, "c": 6.309}, "sites": [["Cu", "4b", 0.249, 0.1895, 0], ["Zn", "2a", 0, 0.3541, 0.485], ["Ge", "2a", 0, 0.6616, 0.9889], ["Se", "4b", 0.2479, 0.8385, 0.1195], ["S", "2a", 0, 0.3431, 0.1126], ["S", "2a", 0, 0.6768, 0.6288]], "relaxed_in": "r²SCAN", "starting_structure": "a calculated one from the Materials Project"}, "values": {"host_band_gap_eV": 1.45, "stable_charges": [0], "further_charges_may_be_stable": true, "transition_levels": [], "formation_energy_with_fermi_level_at_valence_band_top_eV": {"0": 1.61}, "formation_energy_with_fermi_level_in_mid_gap_eV": 1.61, "growth_for_these_energies": {"favours_the_defect": "most", "chemical_potentials_from_elements_at_0_K_eV": {"Se": -0.48}, "in_equilibrium_with": ["the phases into which the crystal would decompose, in its place", "elemental Ge", "solid GeSe₂ from the Materials Project"]}}, "ground_state": {"method": "r²SCAN", "program": "our DFT code", "energy_above_hull_meV_per_atom": 7, "magnetic_order": "none"}, "notes_on_the_results": {"notes": ["Aligned by the mean electrostatic potential, HSE06's valence-band top lies 0.63 eV below r²SCAN's, and its conduction-band bottom 0.19 eV above r²SCAN's, whose gap is 0.64 eV with the supercell's settings. Unless it is said below, a deep level stays put while those edges move, so its depth changes by that edge's shift.", "The defect is neutral at every Fermi level, with no level in the gap.", "At a charge of 0, its nearest Ge (at first 2.38 Å away) moves about 0.5 Å inwards, its 2 nearest Cu (at first 2.41 to 2.45 Å away) move about 0.5 Å outwards, and its nearest Zn (at first 2.47 Å away) moves about 0.5 Å outwards.", "These energies put the crystal 7 meV per atom above its competing phases of other formulas, which is within the functional's error, so it is taken as level with them, which narrows the chemical potentials' range or fixes them.", "No run was made at a negative charge, since the search stops where PBEsol shows no level of the defect's own for more electrons, so such a state isn't ruled out.", "The remaining notes are on the crystal's structure and ground state.", "Learned potentials relaxed some other structures of this formula and put them higher, and DFT didn't calculate them, so one may still be lower."]}, "run_times": {"this_property": ["Our DFT code, r²SCAN single point (16 atoms, 36 k-points): 24 s on 4 vCPUs (Intel Xeon Platinum 8488C).", "Our DFT code, HSE06 single point (16 atoms, 54 k-points): 2.1 min on 16 vCPUs (Intel Xeon).", "Our DFT code, r²SCAN single point with band energies (16 atoms, 64 k-points, bands at 4 k-points): 47 s on 4 vCPUs (Intel Xeon Platinum 8259CL).", "Our DFT code, r²SCAN DFPT Γ-point phonons, permittivity and Born charges with their ground state (16 atoms, 120 k-points, further k-points of its own for the field's response): 3.0 min on 16 vCPUs (AMD EPYC).", "pydefect, finite-size charge corrections, 3 runs: 2 s each on 4 vCPUs, summing to 6 s.", "Its runs, timed or not, include those on the perfect crystal, and any on an element, but not those behind its hull of competing phases."]}}